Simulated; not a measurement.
{"formula": "Sb2S3", "space_group": "C2/m", "property": "point defect", "of": {"defect": "F on S's site", "site": ["S", "4i", 0.4263, 0, 0.6556]}, "method": {"name": "HSE06 supercell at one k-point, with the atoms held where r²SCAN+rVV10 left them after a search in PBEsol, and corrected for its size", "program": "VASP 6.6.1, with our DFT code for the band gap and the permittivities, and pydefect 0.10.1 for the correction"}, "notes": ["Charges from +1 to −1 were calculated, in a supercell of 50 atoms whose images lie 11.2 Å apart. There, at one mean-value k-point, away from Γ, VASP relaxed 13 defect structures with PBEsol, and then, with r²SCAN+rVV10, the best at each charge that the defect held. A relaxation stops, often at its first step in the second functional, once it is predicted to gain under 4 meV more in the first or 8 meV in the second, and that gain is counted. One that runs out of steps may have up to 50 meV left. The size correction (after Kumagai and Oba) uses a static permittivity of 9 to 70 by axis. Of three sites it is on the one that is lowest at a charge of +1, by 0.03 and 0.10 eV in PBEsol. Its other charges were started only there, and on another site its levels may differ.", "Only the nearest neighbours are listed, so longer bonds may be left out.", "The remaining notes are on the crystal's structure and ground state.", "The gap in r²SCAN+rVV10 is typically 20 to 30% too narrow, by our tests."], "caution": "The crystal's structure or ground state is in some doubt; see the notes after the results.", "values": {"host_band_gap_eV": 1.61, "stable_charges": [1, -1], "transition_levels": [{"charges": "+1/-1", "above_valence_band_eV": 1.49, "below_conduction_band_eV": 0.12}]}, "structure": {"cell": {"a": 13.762, "b": 3.805, "c": 11.176, "beta": 80.95}, "sites": [["Sb", "4i", 0.1284, 0, 0.4894], ["Sb", "4i", 0.2847, 0, 0.8319], ["S", "4i", 0.1342, 0, 1.0729], ["S", "4i", 0.2925, 0, 0.3682], ["S", "4i", 0.4263, 0, 0.6556]], "relaxed_in": "r²SCAN+rVV10", "starting_structure": "a guess, made by putting other elements into a known structure and scaling its cell"}, "ground_state": {"method": "r²SCAN+rVV10", "program": "our DFT code", "energy_above_hull_meV_per_atom": 50, "magnetic_order": "none"}, "notes_on_the_results": {"notes": ["VASP then ran HSE06 on two of the defect's structures and on the perfect cell, with the atoms held. Those are the states that were stable in r²SCAN or might become so, and the hybrid hasn't tested any other charge. The valence-band top is the perfect cell's highest level, moved by r²SCAN's step from its k-point to the true top, and the gap of 1.6 eV is HSE06's by our DFT code. These values leave out spin–orbit coupling, which narrows the ground state's gap by 0.04 eV.", "As the Fermi level rises through the gap, the defect's charge goes from +1 to −1. (+1/−1) lies 1.49 eV above the valence-band top and 0.12 eV below the conduction-band bottom. It takes more than one electron at once (negative U), and there the charge 0 lies 0.12 eV higher by a hydrogen-like estimate.", "Counting from the valence-band top, the study from r²SCAN+rVV10's energies, in the same gap, has (+1/−1) at 1.40 eV.", "At a charge of +1, it has 3 Sb at 2.10 to 2.76 Å, where S had 3 Sb at 2.54 to 2.68 Å, and lies 0.6 Å off the site. At a charge of −1, it has 2 Sb at 2.13 to 2.59 Å, where S had 3 Sb at 2.54 to 2.68 Å (of which 1 Sb is now 3.25 Å away), and lies 1.0 Å off the site, and one Sb atom has moved 0.9 Å towards the defect's site.", "The remaining notes are on the crystal's structure and ground state.", "The crystal's relaxation moved far from the starting structure.", "Started from a learned potential's guess instead, DFT relaxes the crystal into another form, with space group C2/m and 26.08 Å³ per atom, which is 12 meV per atom lower.", "The crystal lies 50 meV per atom above another structure of this formula, one from the Materials Project in space group Pnma."], "on_the_method": {"known_error": "Twenty donors' levels were 0.13 eV from measured ones on average, but the eight deeper than 0.1 eV were 0.3 off and the worst 1.2."}}, "run_times": {"this_property": ["Our DFT code, r²SCAN single point, 2 runs (10 atoms): 7 s (36 k-points) and 14 s (144 k-points) on 4 vCPUs (AMD EPYC).", "Our DFT code, r²SCAN single point with band energies (10 atoms, 36 k-points, bands at 98 k-points): 6 s on 16 vCPUs (AMD EPYC).", "Our DFT code, r²SCAN single point with band energies, 2 runs (10 atoms, 36 k-points): 9 s (bands at 15 k-points) and 12 s (bands at 31 k-points) on 4 vCPUs (AMD EPYC).", "Our DFT code, HSE06 single point with band energies (10 atoms, 60 k-points, bands at 3 k-points): 2.5 min on 16 vCPUs (AMD EPYC).", "Our DFT code, r²SCAN single point with band energies (10 atoms, 96 k-points, bands at 4 k-points): 12 s on 4 vCPUs (Intel Xeon).", "Our DFT code, r²SCAN DFPT Γ-point phonons, permittivity and Born charges with their ground state (10 atoms, 96 k-points, further k-points of its own for the field's response): 47 s on 16 vCPUs (AMD EPYC).", "Our DFT code, r²SCAN DFPT Γ-point phonons with their ground state (10 atoms, 405 k-points): 82 s on 16 vCPUs (AMD EPYC).", "pydefect, finite-size charge corrections, 14 runs: 2 to 3 s each on 4 vCPUs (AMD EPYC), summing to 31 s.", "Its runs, timed or not, include those on the perfect crystal, and the semilocal search for the defect's structures."]}}